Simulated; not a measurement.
{"formula": "Zn2SnO4", "space_group": "P4_122", "property": "a dopant's or impurity's charge states, levels and formation energy", "of": {"defect": "C on Sn's site"}, "series": ["Guests on Sn's site in Zn2SnO4 (P4_122)", "C on Sn's site in different crystals"], "results": {"r²SCAN": {"method": {"name": "r²SCAN supercell at one k-point, searched from several starting structures in PBEsol, corrected for its size, and set against HSE06's band edges", "program": "VASP 6.6.1 for the supercells and the alignment of the band edges, and our DFT code for the host's permittivities, gap in HSE06 and competing phases, with our own scripts for the search, the relaxations and the size correction", "known_error": "As it's run here, against 16 measured levels of s and p elements on a site (12 in Si or Ge), this method was 0.09 eV off on average, or 7% of the gap (34% at worst), where guessing mid-gap is 31% off. That passed our mark. It gave no value for 2 more. The tests of the method as it's run here weren't blind: the calculation, and our rules for which values count, were refined after results on those cases had been seen, though nothing was fitted to them. Formation energies were checked only for 8 interstitial 3d metals in Si, and were 0.43 eV (16%) from measured ones on average, and mostly too low.", "formation_energies": "They are VASP's, all lowered by 0.13 eV, which is our DFT code's difference from it on single points at a charge of 0, each with its own elements. That is because VASP's PAW files here are lighter. At a charge of +4 the shifted energy still lies about 0.34 eV above our DFT code's."}, "values": {"host_band_gap_in_HSE06_eV": 3.27, "stable_charges": [0], "further_charges_may_be_stable": true, "transition_levels": [], "formation_energy_with_fermi_level_at_valence_band_top_eV": {"0": 2.62}, "formation_energy_with_fermi_level_in_mid_gap_eV": 2.62, "growth_for_these_energies": {"favours_the_defect": "most", "chemical_potentials_from_elements_at_0_K_eV": {"C": 0.0, "Sn": -1.03}, "in_equilibrium_with": ["the phases into which the crystal would decompose, in its place", "solid ZnCO₃ from the Materials Project", "solid ZnO from the Materials Project", "solid SnO₂ from the Materials Project"]}}, "bader_charges": {"method": "Bader's partition of r²SCAN's density in our DFT code, on VASP's structures and spins, in units of e. They are usually much smaller than formal charges.", "by_the_cell's_charge": {"+4": {"guest": 2.32, "atom_that_it_replaces": 2.53, "nearest_neighbours": [{"element": "O", "count": 3, "mean_charge": -1.26, "in_the_perfect_crystal": -1.31}]}, "+2": {"guest": 2.32, "atom_that_it_replaces": 2.53, "nearest_neighbours": [{"element": "O", "count": 3, "mean_charge": -1.27, "in_the_perfect_crystal": -1.31}]}, "+1": {"guest": 2.32, "atom_that_it_replaces": 2.53, "nearest_neighbours": [{"element": "O", "count": 3, "mean_charge": -1.27, "in_the_perfect_crystal": -1.31}]}, "0": {"guest": 2.32, "atom_that_it_replaces": 2.53, "nearest_neighbours": [{"element": "O", "count": 3, "mean_charge": -1.27, "in_the_perfect_crystal": -1.31}]}}}, "second_code": {"method": "Our DFT code repeated the stable states in r²SCAN as single points on VASP's structures and spins, with its own PAW files and its own energies of the elements. It then searched each for a lower electronic state, with the spin free and the atoms held. The structures, the band edges, any change in a larger supercell and any hydrogen-like estimate are taken from the first calculation, so those aren't checked.", "formation_energy_from_the_elements_in_mid_gap": {"VASP_eV": 3.78, "dft_eV": 3.65, "difference_as_percent": -3.4}, "search_by_charge": {"+4": "It found no state more than 0.05 eV lower.", "+2": "It found no state more than 0.05 eV lower.", "+1": "It found no state more than 0.05 eV lower.", "0": "It found no state more than 0.05 eV lower."}}}, "HSE06": {"method": {"name": "HSE06 supercell at one k-point, with the atoms relaxed from where r²SCAN left them after a search in PBEsol, and corrected for its size", "program": "Our DFT code, after the semilocal runs in VASP 6.6.1, with our own scripts for the search, the relaxations and the size correction", "known_error": "As it's run here, against 18 measured levels of s and p elements on a site (13 in Si or Ge), this method was 0.08 eV off on average, or 9% of the gap (36% at worst), and mostly too high, where guessing mid-gap is 32% off. That passed our mark. The tests of the method as it's run here weren't blind: the calculation, and our rules for which values count, were refined after results on those cases had been seen, though nothing was fitted to them."}, "values": {"host_band_gap_eV": 3.31, "stable_charges": null, "transition_levels": [{"charges": "+4/+2", "above_valence_band_eV": null, "below_conduction_band_eV": null}, {"charges": "+2/+1", "above_valence_band_eV": null, "below_conduction_band_eV": null}, {"charges": "+1/0", "above_valence_band_eV": null, "below_conduction_band_eV": null}]}}, "DD-RSH-CAM": {"method": {"name": "DD-RSH-CAM supercell at one k-point, with the atoms relaxed from where r²SCAN left them after a search in PBEsol, and corrected for its size", "program": "Our DFT code, after the semilocal runs in VASP 6.6.1, with our own scripts for the search, the relaxations and the size correction", "known_error": "As it's run here, against 16 measured levels of s and p elements on a site (13 in Si or Ge), this method was 0.10 eV off on average, or 10% of the gap (42% at worst), and mostly too high, where guessing mid-gap is 31% off. That passed our mark. It gave no value for 2 more. The tests of the method as it's run here weren't blind: the calculation, and our rules for which values count, were refined after results on those cases had been seen, though nothing was fitted to them."}, "values": {"host_band_gap_eV": 4.78, "stable_charges": null, "transition_levels": [{"charges": "+4/+1", "above_valence_band_eV": null, "below_conduction_band_eV": null}, {"charges": "+1/0", "above_valence_band_eV": null, "below_conduction_band_eV": null}]}}}, "agreement": "This defect has settled charges or levels only in r²SCAN, so no other functional confirms them.", "formation_energy_from_the_elements_in_mid_gap": {"about": "The guest comes from its element at 0 K, and any atom that it replaces returns to its own, so no compound limits their chemical potentials. The Fermi level is in the middle of HSE06's gap, and each method has its own lowest charge there. The elements have r²SCAN's structures and magnetic orders in each method, but for weak moments and moves worth under 0.05 eV, and any change that r²SCAN found in a larger supercell is added in each. Unless it's noted otherwise, the r²SCAN and rev-vdW-DF2 values are VASP's, shifted by our DFT code's difference from it on single points in r²SCAN. The HSE06 value comes from the same code and supercells as its levels, with no dispersion forces. The rev-vdW-DF2 value comes from single points in VASP on r²SCAN's structures and spins, at each charge within 0.5 eV of the lowest in r²SCAN. HSE06's and rev-vdW-DF2's formation energies haven't been checked against measurements.", "r²SCAN": {"program": "VASP, shifted towards our DFT code", "charge": 0, "energy_eV": 3.65}, "HSE06": {"no_value": "It isn't settled in this method."}, "rev-vdW-DF2": {"program": "VASP, shifted towards our DFT code", "charge": 0, "energy_eV": 3.27}, "agreement": {"on_the_sign": "they agree", "spread_eV": 0.38, "spread_as_percent_of_the_mean_size": 11}}, "explaining_quantities": {"about": "These are for the first supercell, and the charges that came out stable, except those whose energy is only an estimate. Each functional relaxes from the last one's structure, and stops once it's predicted to gain under 8 meV more (16 in r²SCAN, after its first step), so distances may be a few hundredths of an Å off its own minimum, or still the last one's. One k-point can split bonds that should be equal, by as much as 6% for a soft centre in a narrow gap, and so a splitting of that size doesn't show a real distortion. A guest's move off its site may be false too. Orbitals are Kohn–Sham ones at the supercell's one k-point, which misses the band edges, and count from that functional's own valence-band top with no correction for the cell's charge, so they aren't transition levels. The nearest atoms needn't all be bonded.", "host_band_edges_on_r²SCAN's_structure_with_the_mean_potentials_aligned": {"r²SCAN": {"valence_band_top_eV": 0.0, "conduction_band_bottom_eV": 2.01}, "HSE06": {"valence_band_top_eV": -0.96, "conduction_band_bottom_eV": 2.31}}, "host_static_permittivity_in_r²SCAN_principal_values": [10.9, 10.9, 10.9], "r²SCAN": {"moments_and_shares": "within VASP's atomic spheres", "nearest_atoms_of_the_replaced_atom_Å": {"O": [2.04, 2.04, 2.08, 2.08, 2.11, 2.11]}, "by_charge": {"+4": {"is_settled": false, "nearest_atoms_Å": {"O": [1.28, 1.3, 1.3, 2.71], "Sn": [2.57], "Zn": [2.82]}, "guest_off_its_site_Å": 1.3, "largest_move_of_a_host_atom_Å": 0.95, "the_cell's_moment_μB": 2, "moment_on_the_guest_μB": 0.0, "highest_filled_orbital": {"eV": -0.04, "percent_on_the_guest": 0}, "lowest_empty_orbital": {"eV": 0.26, "percent_on_the_guest": 0}}, "+2": {"is_settled": false, "nearest_atoms_Å": {"O": [1.28, 1.29, 1.33, 2.69], "Zn": [2.64, 2.8]}, "guest_off_its_site_Å": 1.14, "largest_move_of_a_host_atom_Å": 0.84, "the_cell's_moment_μB": 0, "highest_filled_orbital": {"eV": 0.14, "percent_on_the_guest": 0}, "lowest_empty_orbital": {"eV": 2.59, "percent_on_the_guest": 0}}, "+1": {"is_settled": false, "nearest_atoms_Å": {"O": [1.28, 1.3, 1.32, 2.66], "Zn": [2.61, 2.78]}, "guest_off_its_site_Å": 1.18, "largest_move_of_a_host_atom_Å": 0.49, "the_cell's_moment_μB": 1, "moment_on_the_guest_μB": 0.0, "highest_filled_orbital": {"eV": 0.11, "percent_on_the_guest": 0}, "lowest_empty_orbital": {"eV": 0.25, "percent_on_the_guest": 0}}, "0": {"nearest_atoms_Å": {"O": [1.28, 1.3, 1.32, 2.66], "Zn": [2.61, 2.77]}, "guest_off_its_site_Å": 1.17, "largest_move_of_a_host_atom_Å": 0.5, "the_cell's_moment_μB": 0, "highest_filled_orbital": {"eV": 0.44, "percent_on_the_guest": 0}, "lowest_empty_orbital": {"eV": 2.73, "percent_on_the_guest": 0}}}}, "HSE06": {"moments_and_shares": "Hirshfeld's and Voronoi's, in our DFT code", "nearest_atoms_of_the_replaced_atom_Å": {"O": [2.03, 2.03, 2.07, 2.07, 2.1, 2.1]}, "by_charge": {"+4": {"is_settled": false, "nearest_atoms_Å": {"O": [1.27, 1.29, 1.29, 2.69], "Sn": [2.54], "Zn": [2.79]}, "guest_off_its_site_Å": 1.32, "largest_move_of_a_host_atom_Å": 1.0, "the_cell's_moment_μB": 2, "moment_on_the_guest_μB": 0.0, "highest_filled_orbital": {"eV": 0.01, "percent_on_the_guest": 0}, "lowest_empty_orbital": {"eV": 2.35, "percent_on_the_guest": 0}}, "+2": {"is_settled": false, "nearest_atoms_Å": {"O": [1.27, 1.28, 1.32, 2.7], "Zn": [2.62, 2.81]}, "guest_off_its_site_Å": 1.15, "largest_move_of_a_host_atom_Å": 0.86, "the_cell's_moment_μB": 0, "highest_filled_orbital": {"eV": 0.14, "percent_on_the_guest": 0}, "lowest_empty_orbital": {"eV": 3.9, "percent_on_the_guest": 0}}, "+1": {"is_settled": false, "nearest_atoms_Å": {"O": [1.28, 1.29, 1.3, 2.67], "Zn": [2.59, 2.77]}, "guest_off_its_site_Å": 1.19, "largest_move_of_a_host_atom_Å": 0.47, "the_cell's_moment_μB": 1, "moment_on_the_guest_μB": 0.0, "highest_filled_orbital": {"eV": 0.19, "percent_on_the_guest": 0}, "lowest_empty_orbital": {"eV": 2.01, "percent_on_the_guest": 0}}, "0": {"is_settled": false, "nearest_atoms_Å": {"O": [1.27, 1.29, 1.31, 2.67], "Zn": [2.6, 2.78]}, "guest_off_its_site_Å": 1.2, "largest_move_of_a_host_atom_Å": 0.51, "the_cell's_moment_μB": 0, "highest_filled_orbital": {"eV": 0.47, "percent_on_the_guest": 0}, "lowest_empty_orbital": {"eV": 4.04, "percent_on_the_guest": 0}}}}, "DD-RSH-CAM": {"moments_and_shares": "Hirshfeld's and Voronoi's, in our DFT code", "nearest_atoms_of_the_replaced_atom_Å": {"O": [2.01, 2.02, 2.06, 2.06, 2.09, 2.09]}, "by_charge": {"+4": {"is_settled": false, "nearest_atoms_Å": {"O": [1.26, 1.28, 1.28, 2.68], "Sn": [2.52], "Zn": [2.78]}, "guest_off_its_site_Å": 1.33, "largest_move_of_a_host_atom_Å": 1.01, "the_cell's_moment_μB": 2, "moment_on_the_guest_μB": 0.0, "highest_filled_orbital": {"eV": 0.03, "percent_on_the_guest": 0}, "lowest_empty_orbital": {"eV": 4.58, "percent_on_the_guest": 0}}, "+1": {"is_settled": false, "nearest_atoms_Å": {"O": [1.27, 1.28, 1.29, 2.68], "Zn": [2.56, 2.77]}, "guest_off_its_site_Å": 1.2, "largest_move_of_a_host_atom_Å": 0.47, "the_cell's_moment_μB": 1, "moment_on_the_guest_μB": 0.0, "highest_filled_orbital": {"eV": 0.22, "percent_on_the_guest": 0}, "lowest_empty_orbital": {"eV": 4.51, "percent_on_the_guest": 0}}, "0": {"is_settled": false, "nearest_atoms_Å": {"O": [1.26, 1.28, 1.3, 2.67], "Zn": [2.56, 2.77]}, "guest_off_its_site_Å": 1.22, "largest_move_of_a_host_atom_Å": 0.52, "the_cell's_moment_μB": 0, "highest_filled_orbital": {"eV": 0.55, "percent_on_the_guest": 0}, "lowest_empty_orbital": {"eV": 5.54, "percent_on_the_guest": 0}}}}}, "structure": {"host": {"relaxed_in": "r²SCAN", "relaxed_by": "our DFT code", "cell": {"a": 6.133, "c": 8.615}, "sites": [["Zn", "4a", 0, 0.225, 0], ["Zn", "4c", 0.2538, 0.2538, 0.375], ["Sn", "4b", 0.5, 0.2339, 0], ["O", "8d", 0.0103, 0.2554, 0.7561], ["O", "8d", 0.2574, 0.4776, 0.9901]], "starting_structure": "a calculated one from the Alexandria database"}, "defect_in_r²SCAN": {"supercell_vectors_Å": [[6.133, 6.133, -8.615], [6.133, -6.133, -8.615], [-6.133, 6.133, -8.615]], "the_16_nearest_atoms_from_the_guest_by_charge_Å": {"+4, not settled": [["O", 1.12, 0.26, 0.57], ["O", -0.05, -0.63, -1.14], ["O", -1.14, 0.47, 0.44], ["Sn", -1.88, 0.59, -1.65], ["O", -0.37, 2.06, -1.71], ["Zn", 1.33, 2.37, -0.75], ["O", 0.39, -2.81, 0.6], ["O", -0.02, -1.07, 2.77], ["O", -0.87, -2.79, 0.64], ["Sn", 1.31, 0.44, 2.82], ["Zn", 2.98, -1.09, 0.64], ["Zn", 1.51, -0.99, -2.73], ["Zn", -1.68, 2.21, 1.81], ["O", 2.93, -1.02, -1.39], ["O", -2.99, -1.05, -1.32], ["O", -0.06, 2.0, 2.88]], "+2, not settled": [["O", 1.13, -0.44, 0.41], ["O", -1.11, -0.39, 0.52], ["O", -0.05, 0.77, -1.09], ["Zn", -1.97, -0.6, -1.65], ["O", -0.21, -2.18, -1.56], ["Zn", 1.45, -2.35, -0.5], ["O", 0.68, 2.65, 0.76], ["O", -0.82, 2.66, 0.75], ["O", 0.12, 0.9, 2.99], ["Zn", 1.61, 0.94, -2.54], ["Zn", 3.03, 0.71, 0.74], ["Sn", -1.49, 2.52, -1.28], ["Zn", -3.05, 0.73, 0.79], ["O", -2.91, 1.05, -1.19], ["Zn", -1.48, -2.26, 1.94], ["Zn", 1.52, -0.5, 3.05]], "+1, not settled": [["O", 1.13, -0.44, 0.43], ["O", -1.13, -0.42, 0.5], ["O", -0.06, 0.79, -1.06], ["Zn", -1.98, -0.51, -1.62], ["O", -0.19, -2.14, -1.56], ["Zn", 1.49, -2.29, -0.52], ["O", 1.6, 2.46, 0.76], ["O", -1.66, 2.49, 0.68], ["O", 0.16, 0.99, 2.91], ["Zn", 1.58, 1.02, -2.53], ["Zn", -1.48, -2.12, 1.83], ["Zn", 2.99, 1.01, 0.69], ["Zn", -3.01, 1.03, 0.77], ["Sn", -1.64, 2.6, -1.28], ["Zn", 1.54, -0.45, 2.93], ["O", -3.02, 1.09, -1.34]], "0": [["O", 1.13, -0.44, 0.42], ["O", -1.13, -0.42, 0.49], ["O", -0.05, 0.78, -1.06], ["Zn", -1.97, -0.5, -1.63], ["O", -0.18, -2.14, -1.57], ["Zn", 1.49, -2.28, -0.52], ["O", 1.64, 2.49, 0.75], ["O", 0.16, 1.0, 2.91], ["O", -1.67, 2.5, 0.68], ["Zn", -1.47, -2.1, 1.83], ["Zn", 1.59, 1.02, -2.53], ["Zn", 2.98, 1.03, 0.69], ["Zn", -2.99, 1.02, 0.78], ["Sn", -1.63, 2.61, -1.29], ["Zn", 1.54, -0.41, 2.95], ["O", -3.01, 1.1, -1.36]]}}}, "notes": {"on all the methods": ["Charges from +4 to −2 were calculated, in a supercell of 112 atoms whose images lie 12.2 Å apart. There, at one mean-value k-point, away from Γ, VASP relaxed 116 defect structures with PBEsol, and then, with r²SCAN, the best at each charge that the defect held. A relaxation stops, often at its first step in the second functional, once it is predicted to gain under 4 meV more in the first or 8 meV in the second (16 after its first step), and that gain is counted. One that runs out of steps may have up to 50 meV left. The size correction (after Kumagai and Oba) uses a static permittivity of 10.9. Of the structures in PBEsol, 60 began from random distortions, at charges of +4, +3, +2, +1 and 0, and 23 of these came to no usable end. Where PBEsol left other forms near the best there, the lowest few were relaxed in r²SCAN too. Last, six in PBEsol began from the best structure of a nearby charge. That stage found no clearly lower state that is counted.", "With r²SCAN, VASP also ran the states that are stable or nearly so in a larger supercell, of 280 atoms whose images lie 16.2 Å apart, but not every run there finished and came to rest. So they all keep the first cell's energies.", "An electron that might trap itself beside it wasn't sought.", "Only the nearest neighbours are listed, so longer bonds may be left out.", "Every value leaves out spin–orbit coupling, which in r²SCAN hardly changes the host's gap.", "The host was relaxed with its symmetry kept. On a coarser k-mesh that both codes took, VASP's gap with the supercell's PAW files differs from our DFT code's in HSE06 by −0.052 eV (−1.6%), and in DD-RSH-CAM by −0.070 eV (−1.5%). The conduction-band bottom is set by our DFT code's gap, so depths below it from VASP's cells would change by as much against VASP's own.", "DD-RSH-CAM's share of exact exchange comes from the electronic permittivity in r²SCAN, and wasn't made self-consistent. Fitted to the screening in the random-phase approximation on r²SCAN's bands, its inverse range is 1.46 Å⁻¹.", "The search can still miss a lower structure. In 91 settled defects of a random sample, twelve further random starting structures at each charge that they held lowered the least energy at some Fermi level by over 0.1 eV in 11, in r²SCAN's first supercell. The median of those falls was 0.4 eV (17% of the gap), and the largest 1.9 eV. Counting unstable charges too, 27 of 424 states fell by over 0.1 eV. This record's values include no such further random structures.", "To scale any error here, 0.1 eV is 3.1% of this crystal's gap in HSE06. The tests and other runs of ours that the methods' notes cite mostly used earlier builds of the programs."], "on r²SCAN": ["Aligned by the mean electrostatic potential, HSE06's valence-band top lies 0.96 eV below r²SCAN's, and its conduction-band bottom 0.30 eV above r²SCAN's, whose gap is 2.01 eV with the supercell's settings. Unless it is said below, a deep level stays put while those edges move, so its depth changes by that edge's shift.", "At a charge of 0, it has 3 O at 1.28 to 1.32 Å, where Sn had 6 O at 2.03 to 2.11 Å (of which 3 O are now 3.08 Å away), and lies 1.2 Å off the site. At a charge of +1, with one unpaired electron and 48% of the atoms' spin on two O, it has 3 O at 1.28 to 1.32 Å, where Sn had 6 O at 2.03 to 2.11 Å (of which 3 O are now 3.03 to 3.08 Å away), and lies 1.2 Å off the site. At a charge of +2, it has 3 O at 1.28 to 1.33 Å, where Sn had 6 O at 2.03 to 2.11 Å (of which 3 O are now 2.84 to 3.13 Å away), and lies 1.1 Å off the site, and 2 O atoms have moved 0.8 Å off their sites, and two O have formed a bond of 1.49 Å. At a charge of +4, with two unpaired electrons and 78% of the atoms' spin on two O, it has 3 O at 1.30 Å, where Sn had 6 O at 2.03 to 2.11 Å (of which 3 O are now 2.90 to 2.99 Å away), and lies 1.3 Å off the site, and 2 O atoms have moved 0.9 Å off their sites, and two O have formed a bond of 1.26 Å.", "These energies put the crystal 7 meV per atom above its competing phases of other formulas, which is within the functional's error, so it is taken as level with them, which narrows the chemical potentials' range or fixes them.", "The following capture's numbers are only for information, and aren't settled, since the energy of one of its two charges isn't. At a charge of +1 the defect can capture an electron from the conduction-band bottom, which frees 2.11 eV. The atoms then move, by 1.0 amu^½ Å in mass-weighted distance, and give 0.44 eV to phonons, so the emission peaks at 1.67 eV. Of that relaxation, 0.26 eV is the correction for the cell's size, mostly for the ions' polarisation beyond it. The motion and its forces are only those within the cell. By the forces that set off that motion, the phonons' mean energy is 58 meV, and so the Huang–Rhys factor is 7.6. That makes the band 0.38 eV wide at half its height in the cold, and 0.42 eV at 300 K. The two states' parabolas cross 1.6 eV up, which is the classical barrier to capture without light. Any error in HSE06's gap passes into these energies.", "At a charge of +1, but for the move of the valence-band top to HSE06's, holes are bound hardly more deeply than in the perfect crystal, if at all, and may lie on the host. So that charge isn't counted. Whether a charge more positive than 0 is stable isn't known, since that turns on an energy that this method can't give.", "These numbers aren't settled, and are only for information. With the Fermi level at the valence-band top, the formation energy came out at 0.89 eV at a charge of +4, 1.16 eV at +3, 1.16 eV at +2 and 1.46 eV at +1. Counted from the valence-band top, the runs put the level (+4/+2) at 0.14 eV, the level (+2/+1) at 0.30 eV and the level (+1/0) at 1.16 eV.", "O₂ is taken as no richer than at 1000 K and 1 bar, and all else is at 0 K.", "HSE06 often makes so wide a gap too narrow, by a few tenths of an eV or, in the widest, by over 2 eV, so levels may lie further from one edge or both than is given, and one just inside the true gap may be missed. The edges' error also passes into the formation energies of charged states, and of those with a shallow or localised carrier.", "The chemical potentials rest on energies at 0 K in r²SCAN, by our DFT code, of the elements, the host and any competing phases, each relaxed within its symmetry and searched for lower magnetic states in small cells. Those phases were picked from lists of known and predicted crystals by earlier calculations and learned potentials' estimates, so one may have been missed. Unmeasured cells that seem to be only the host with a little of the guest weren't counted.", "The formation energy depends only on the difference between the two chemical potentials, and other pairs may give the same.", "Between the charges +4 and +2 this C's Bader charge changes by only 0.01 e, so the carriers that make that difference probably lie mostly on the host's atoms.", "Between the charges +2 and +1 this C's Bader charge changes by only 0.01 e, so the carriers that make that difference probably lie mostly on the host's atoms.", "Between the charges +1 and 0 this C's Bader charge changes by only 0.01 e, so the carriers that make that difference probably lie mostly on the host's atoms.", "This C has no valence electron left to give once the defect's charge is 0, so at +2 the further holes are on the host's atoms."], "on HSE06": ["Our DFT code then relaxed the perfect cell and six of the defect's structures in HSE06, on the same lattice. The perfect cell's atoms moved by up to 0.02 Å, which gained 0.13 eV, and the defect's structures were given the same moves beforehand. The valence-band top and the gap of 3.31 eV are HSE06's by our DFT code for the crystal's own cell, whose atoms were relaxed likewise, but on a k-mesh and with its symmetry kept. That widened the gap by 0.04 eV.", "The study in r²SCAN has these doubts. At a charge of +1, but for the move of the valence-band top to HSE06's, holes are bound hardly more deeply than in the perfect crystal, if at all, and may lie on the host. So that charge isn't counted. Whether a charge more positive than 0 is stable isn't known, since that turns on an energy that this method can't give. The hybrid started only from its structures, so a level beside a charge of +1 isn't settled here either.", "At each structure's end our DFT code searched for a lower electronic state, with the net spin free. The atoms were held in that search, so it can miss a state that is lower only once they have moved. For the states that count it found none more than 0.03 eV lower.", "As the Fermi level rises through the gap, the defect's charge seems to go from +4 to +2, then +1, then 0. (+4/+2) isn't settled, and came out 0.36 eV above the valence-band top and 2.95 eV below the conduction-band bottom. It takes more than one electron at once (negative U), and there the charge +3 lies 0.10 eV higher. (+2/+1) isn't settled, and came out 0.70 eV above the valence-band top and 2.61 eV below the conduction-band bottom. (+1/0) isn't settled, and came out 0.91 eV above the valence-band top and 2.40 eV below the conduction-band bottom. No negative state was found to be stable in the gap.", "Counting from the valence-band top, the study from r²SCAN's energies, in HSE06's gap of 3.27 eV on r²SCAN's structure, has (+4/+2) at 0.14 eV; (+2/+1) at 0.30 eV; (+1/0) at 1.16 eV. Not all of that study's levels are settled.", "At a charge of 0, it has 3 O at 1.27 to 1.31 Å, where Sn had 6 O at 2.02 to 2.10 Å (of which 3 O are now 3.11 Å away), and lies 1.2 Å off the site. At a charge of +1, with one unpaired electron and 84% of the atoms' spin on one O, it has 3 O at 1.29 Å, where Sn had 6 O at 2.02 to 2.10 Å (of which 3 O are now 3.06 to 3.15 Å away), and lies 1.2 Å off the site. At a charge of +2, it has 3 O at 1.27 to 1.32 Å, where Sn had 6 O at 2.02 to 2.10 Å (of which 3 O are now 2.87 to 3.15 Å away), and lies 1.2 Å off the site, and 2 O atoms have moved 0.8 to 0.9 Å off their sites, and two O have formed a bond of 1.46 Å. At a charge of +4, with two unpaired electrons and 94% of the atoms' spin on two O, it has 3 O at 1.28 Å, where Sn had 6 O at 2.02 to 2.10 Å (of which 3 O are now 2.85 to 2.99 Å away), and lies 1.3 Å off the site, and 2 O atoms have moved 0.9 to 1.0 Å off their sites, and two O have formed a bond of 1.19 Å.", "The defect's own relaxation in HSE06 gained 0.35 eV at +4, 0.08 eV at +3, 0.04 eV at +2, 0.34 eV at +1 and 0.04 eV at 0.", "The following capture's numbers are only for information, and aren't settled, since its level isn't. At a charge of +1 the defect can capture an electron from the conduction-band bottom, which frees 2.40 eV. The atoms then move, by 2.8 amu^½ Å in mass-weighted distance, and give 1.17 eV to phonons, so the emission peaks at 1.23 eV. Of that relaxation, 0.28 eV is the correction for the cell's size, mostly for the ions' polarisation beyond it. The motion and its forces are only those within the cell. By the forces that set off that motion, the phonons' mean energy is 48 meV, and so the Huang–Rhys factor is 24. That makes the band 0.56 eV wide at half its height in the cold, and 0.65 eV at 300 K. The two states' parabolas cross 0.32 eV up, which is the classical barrier to capture without light. Any error in HSE06's gap passes into these energies.", "HSE06 often makes so wide a gap too narrow, by a few tenths of an eV or, in the widest, by over 2 eV, so levels may lie further from one edge or both than is given, and one just inside the true gap may be missed.", "The search can miss holes that are trapped on separate anions, and the hybrid was given a further start for them only where its notes say so, on one choice of atoms. So a state with several holes may lie lower than any here, by some tenths of an eV or more, which would move or add levels on the valence band's side.", "At a charge of +4 or +2, some of the holes are in a bond between the host's own O atoms. In HSE06 the lowest such bond that we found in the perfect crystal, calculated likewise, has its own level (+2/0) 0.03 eV above the valence-band top.", "This C has no valence electron left to give once the defect's charge is 0, so at +2 the further holes are on the host's atoms."], "on DD-RSH-CAM": ["Our DFT code then relaxed the perfect cell and six of the defect's structures in DD-RSH-CAM, on the same lattice. The perfect cell's atoms moved by up to 0.04 Å, which gained 0.55 eV, and the defect's structures were given the same moves beforehand. The valence-band top and the gap of 4.78 eV are DD-RSH-CAM's by our DFT code for the crystal's own cell, whose atoms were relaxed likewise, but on a k-mesh and with its symmetry kept. That widened the gap by 0.08 eV. DD-RSH-CAM's share of exact exchange falls from 100% at short range to 24% at long range, which is the inverse of the crystal's electronic permittivity, and is half way between at 0.3 Å.", "The study in r²SCAN has these doubts. At a charge of +1, but for the move of the valence-band top to HSE06's, holes are bound hardly more deeply than in the perfect crystal, if at all, and may lie on the host. So that charge isn't counted. Whether a charge more positive than 0 is stable isn't known, since that turns on an energy that this method can't give. The hybrid started only from its structures, so a level beside a charge of +1 isn't settled here either.", "At each structure's end our DFT code searched for a lower electronic state, with the net spin free. The atoms were held in that search, so it can miss a state that is lower only once they have moved. For the states that count it found none more than 0.03 eV lower.", "As the Fermi level rises through the gap, the defect's charge seems to go from +4 to +1, then 0. (+4/+1) isn't settled, and came out 1.54 eV above the valence-band top and 3.24 eV below the conduction-band bottom. It takes more than one electron at once (negative U), and there the charge +3 lies 0.11 eV higher and +2 lies 0.11 eV higher. (+1/0) isn't settled, and came out 2.27 eV above the valence-band top and 2.50 eV below the conduction-band bottom. No negative state was found to be stable in the gap.", "Counting from the valence-band top, the study from r²SCAN's energies, in HSE06's gap of 3.3 eV, has (+4/+2) at 0.14 eV; (+2/+1) at 0.30 eV; (+1/0) at 1.16 eV. That puts (+4/+2) 3.13 eV, (+2/+1) 2.97 eV and (+1/0) 2.11 eV below HSE06's conduction-band bottom. Not all of that study's levels are settled.", "At a charge of 0, it has 3 O at 1.26 to 1.30 Å, where Sn had 6 O at 2.01 to 2.09 Å (of which 3 O are now 3.14 to 3.17 Å away), and lies 1.2 Å off the site. At a charge of +1, with one unpaired electron and 90% of the atoms' spin on one O, it has 3 O at 1.28 Å, where Sn had 6 O at 2.01 to 2.09 Å (of which 3 O are now 3.10 to 3.19 Å away), and lies 1.2 Å off the site. At a charge of +4, with two unpaired electrons and 96% of the atoms' spin on two O, it has 3 O at 1.27 Å, where Sn had 6 O at 2.01 to 2.09 Å (of which 3 O are now 2.86 to 3.02 Å away), and lies 1.3 Å off the site, and 2 O atoms have moved 0.9 to 1.0 Å off their sites, and two O have formed a bond of 1.17 Å.", "At a charge of +2 it can rearrange, but the best such structure that was found misses being stable by 0.11 eV where it comes nearest: it has 3 O at 1.26 to 1.31 Å, where Sn had 6 O at 2.01 to 2.09 Å (of which 3 O are now 2.89 to 3.19 Å away), and lies 1.2 Å off the site, and 2 O atoms have moved 0.8 to 0.9 Å off their sites, and two O have formed a bond of 1.45 Å.", "The defect's own relaxation in DD-RSH-CAM gained 0.57 eV at +4, 0.17 eV at +3, 0.09 eV at +2, 0.16 eV at +1 and 0.10 eV at 0.", "The following capture's numbers are only for information, and aren't settled, since its level isn't. At a charge of +1 the defect can capture an electron from the conduction-band bottom, which frees 2.50 eV. The atoms then move, by 3.0 amu^½ Å in mass-weighted distance, and give 1.39 eV to phonons, so the emission peaks at 1.12 eV. Of that relaxation, 0.29 eV is the correction for the cell's size, mostly for the ions' polarisation beyond it. The motion and its forces are only those within the cell. By the forces that set off that motion, the phonons' mean energy is 50 meV, and so the Huang–Rhys factor is 28. That makes the band 0.62 eV wide at half its height in the cold, and 0.72 eV at 300 K. The two states' parabolas cross 0.22 eV up, which is the classical barrier to capture without light. Any error in DD-RSH-CAM's gap passes into these energies.", "In our tests on oxides of Zn, Cd or main-group metals, DD-RSH-CAM's gap was usually wider than the measured one, in nine of them by 0.7 eV on average. So this gap may be too wide, and levels may lie nearer one edge or both than is given.", "The search can miss holes that are trapped on separate anions, and the hybrid was given a further start for them only where its notes say so, on one choice of atoms. So a state with several holes may lie lower than any here, by some tenths of an eV or more, which would move or add levels on the valence band's side.", "At a charge of +4, some of the holes are in a bond between the host's own O atoms. In DD-RSH-CAM the lowest such bond that we found in the perfect crystal, calculated likewise, has its own level (+2/0) 1.11 eV above the valence-band top."]}, "run_times": ["HSE06 single point, with a search for lower states, in our DFT code, 2 runs (112 atoms): 257 to 980 s each on 16 vCPUs (AMD EPYC, Intel Xeon).", "HSE06 relaxation, with a search for lower states, in our DFT code, 7 runs (112 atoms): 387 to 5,384 s each on 16 vCPUs (AMD EPYC, Intel Xeon).", "HSE06 band edges of the host in our DFT code (28 atoms): 30 s on 16 vCPUs (AMD EPYC).", "HSE06 relaxation of the host's own cell in our DFT code (28 atoms): 87 s on 8 vCPUs (AMD EPYC).", "HSE06 band edges of the host in our DFT code (28 atoms): 61 s on 8 vCPUs (AMD EPYC).", "DD-RSH-CAM single point, with a search for lower states, in our DFT code, 2 runs (112 atoms): 547 to 1,457 s each on 16 vCPUs (Intel Xeon).", "DD-RSH-CAM relaxation, with a search for lower states, in our DFT code, 7 runs (112 atoms): 927 to 4,488 s each on 16 vCPUs (AMD EPYC, Intel Xeon).", "DD-RSH-CAM band edges of the host in our DFT code (28 atoms): 41 s on 16 vCPUs (AMD EPYC).", "DD-RSH-CAM relaxation of the host's own cell in our DFT code (28 atoms): 169 s on 8 vCPUs (Intel Xeon).", "DD-RSH-CAM band edges of the host in our DFT code (28 atoms): 123 s on 8 vCPUs (AMD EPYC).", "HSE06 single point of a reference in our DFT code, 2 runs (2 to 4 atoms): 22 to 24 s each on 8 vCPUs (AMD EPYC).", "r²SCAN single point, with a search for lower states, in our DFT code, 5 runs (112 atoms): 60 to 270 s each on 16 vCPUs (AMD EPYC, Intel Xeon).", "r²SCAN single point of a reference in our DFT code, 2 runs (2 to 4 atoms): 3 to 4 s each on 8 vCPUs (AMD EPYC).", "G₀W₀ of the host in our DFT code (28 atoms): 31 s on 16 vCPUs (AMD EPYC).", "G₀W₀ of a doped supercell in our DFT code (112 atoms): 316 s on 16 vCPUs (Intel Xeon)."]}